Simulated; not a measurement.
{"formula": "SrPdF5", "space_group": "C2/c", "property": "phonon spectrum", "method": {"name": "harmonic phonons by finite displacements in r²SCAN", "program": "The DFT code for the forces and phonopy 4.13 for the interpolation, with our own scripts for the force constants and sums", "known_error": "In our tests of r²SCAN on magnetic insulators, mostly with a U, the highest optical frequency at Γ, without any longitudinal shift, was typically 1% from the measured one and at worst 35% (17 crystals), and the entropy, which lacks the spins' part, up to 22% too low (4)."}, "notes": ["The force constants are from frozen waves at 6 distinct wavevectors, on a superlattice that is at least 11 Å across.", "The LO–TO splitting is from Born charges and ε∞ found by perturbation theory with PBEsol+U, on the crystal as relaxed in PBEsol+U, with a U of 3.5 eV on Pd, so the longitudinal modes and the highest frequency are less sure than the rest.", "The optical frequencies at Γ are without the shift of the longitudinal modes.", "The sums over the modes are given whether or not the crystal survives to each temperature, and leave out anharmonicity, thermal expansion and the spins' part.", "An instability between the calculated wavevectors could be missed, as could a weak one to a uniform strain.", "The Debye temperature is that of a Debye spectrum with the same mean frequency, and can lie far from the usual one, which rests on the sound waves.", "The dispersion's lines are in the reciprocal axes of the conventional cell, and run from Γ up to the wave that doubles the primitive cell. A point with * is interpolated, which is least sure for the lowest branches, and can make a real mode imaginary. At ζ = 0 the longitudinal modes have their shift for that direction.", "Wavevectors q are in the reciprocal axes of the conventional cell.", "The remaining notes are on the crystal's structure and ground state.", "r²SCAN can choose the wrong magnetic order, or give one to a crystal that really has none."], "caution": "Some of these results are doubtful; see the notes after them.", "values": {"has_imaginary_modes": null, "highest_frequency_cm-1": 648, "optical_frequencies_at_gamma_cm-1": [11, 36, 39, 93, 104, 111, 112, 118, 145, 147, 153, 162, 171, 186, 189, 193, 197, 212, 215, 216, 219, 231, 235, 237, 250, 254, 255, 283, 316, 324, 426, 434, 434, 497, 498, 551, 564, 575, 591], "highest_longitudinal_frequency_at_gamma_cm-1": 648, "frequencies_at_zone_boundary_cm-1": {"q = (1/2, 1/2, 0)": [19, 46, 52, 64, 68, 70, 85, 91, 100, 104, 114, 122, 152, 154, 165, 170, 176, 188, 197, 207, 212, 216, 219, 231, 240, 244, 244, 247, 258, 277, 281, 308, 314, 397, 408, 426, 534, 542, 559, 565, 573, 617], "q = (0, 0, 1/2)": [27, 27, 52, 52, 62, 62, 89, 89, 102, 102, 130, 130, 148, 148, 172, 172, 187, 187, 195, 195, 204, 204, 226, 226, 235, 235, 243, 243, 248, 248, 313, 313, 392, 392, 442, 442, 498, 498, 556, 556, 589, 589], "q = (1, 0, 0)": [28, 38, 39, 40, 58, 66, 94, 97, 111, 113, 123, 142, 144, 153, 160, 163, 186, 186, 189, 190, 197, 213, 215, 218, 234, 235, 246, 255, 256, 267, 285, 316, 325, 426, 434, 472, 498, 498, 551, 577, 585, 591], "q = (1/2, 1/2, 1/2)": [39, 56, 63, 63, 66, 76, 89, 91, 98, 99, 134, 134, 140, 140, 163, 163, 183, 184, 202, 203, 205, 206, 228, 228, 238, 239, 249, 250, 258, 266, 291, 294, 364, 371, 423, 426, 540, 540, 554, 555, 591, 592], "q = (1, 0, 1/2)": [47, 47, 55, 55, 67, 67, 107, 107, 109, 109, 128, 128, 143, 143, 156, 156, 184, 184, 191, 191, 195, 195, 227, 227, 236, 236, 249, 249, 256, 256, 303, 303, 396, 396, 454, 454, 499, 499, 556, 556, 590, 590]}, "dispersion_cm-1": {"(ζ, 0, 0)": {"ζ = 0": [0, 0, 0, 11, 36, 39, 93, 104, 111, 112, 118, 145, 147, 153, 162, 186, 186, 189, 197, 209, 212, 215, 216, 219, 231, 236, 237, 251, 254, 255, 283, 316, 324, 426, 434, 434, 497, 498, 551, 575, 591, 648], "ζ = 1/2*": [19, 26, 30, 38, 43, 65, 90, 98, 102, 112, 117, 141, 150, 165, 170, 178, 181, 187, 188, 198, 198, 215, 216, 219, 234, 238, 250, 250, 252, 257, 284, 312, 328, 425, 437, 448, 498, 498, 566, 568, 571, 632], "ζ = 1": [28, 38, 39, 40, 58, 66, 94, 97, 111, 113, 123, 142, 144, 153, 160, 163, 186, 186, 189, 190, 197, 213, 215, 218, 234, 235, 246, 255, 256, 267, 285, 316, 325, 426, 434, 472, 498, 498, 551, 577, 585, 591]}, "(0, ζ, 0)": {"ζ = 0": [0, 0, 0, 11, 36, 39, 93, 104, 111, 112, 120, 145, 149, 162, 171, 175, 186, 189, 193, 197, 212, 216, 219, 230, 234, 235, 237, 250, 255, 255, 283, 316, 327, 426, 434, 434, 498, 551, 563, 564, 575, 593], "ζ = 1/2*": [38, 47, 49, 56, 64, 72, 87, 95, 100, 103, 114, 133, 142, 153, 161, 168, 182, 189, 197, 202, 207, 212, 217, 231, 237, 241, 245, 257, 261, 278, 281, 308, 313, 396, 417, 428, 534, 543, 561, 572, 586, 587], "ζ = 1": [28, 38, 39, 40, 58, 66, 94, 97, 111, 113, 123, 142, 144, 153, 160, 163, 186, 186, 189, 190, 197, 213, 215, 218, 234, 235, 246, 255, 256, 267, 285, 316, 325, 426, 434, 472, 498, 498, 551, 577, 585, 591]}, "(0, 0, ζ)": {"ζ = 0": [0, 0, 0, 11, 36, 39, 93, 104, 111, 118, 120, 145, 147, 153, 162, 174, 186, 189, 194, 197, 212, 215, 216, 219, 231, 236, 237, 250, 254, 255, 297, 316, 324, 434, 434, 457, 497, 498, 551, 575, 576, 591], "ζ = 1/4*": [18, 26, 31, 36, 52, 56, 77, 100, 103, 118, 131, 132, 142, 158, 165, 174, 186, 188, 192, 199, 205, 209, 219, 227, 231, 236, 238, 248, 250, 252, 303, 320, 345, 424, 436, 452, 497, 498, 552, 565, 583, 591], "ζ = 1/2": [27, 27, 52, 52, 62, 62, 89, 89, 102, 102, 130, 130, 148, 148, 172, 172, 187, 187, 195, 195, 204, 204, 226, 226, 235, 235, 243, 243, 248, 248, 313, 313, 392, 392, 442, 442, 498, 498, 556, 556, 589, 589]}}, "density_of_states": {"bin_width_cm-1": 40, "percent_of_modes": [4, 11, 11, 9, 13, 14, 10, 5, 2, 2, 5, 1, 2, 5, 6, 1, 0]}, "mean_frequency_cm-1": 244, "mean_frequency_by_element_cm-1": {"Sr": 139, "Pd": 233, "F": 267}, "debye_temperature_of_the_mean_frequency_K": 468, "widest_gap_cm-1": 25, "branch_groups": [{"branches": 36, "range_cm-1": [0, 472], "kinetic_energy_percent": {"F": 69, "Sr": 17, "Pd": 14}}, {"branches": 6, "range_cm-1": [497, 648], "kinetic_energy_percent": {"F": 83, "Pd": 17}}], "zero_point_energy_meV_per_atom": 45.4, "vibrational_free_energy_meV_per_atom": {"50 K": 45, "100 K": 41, "200 K": 25, "298 K": 0, "600 K": -118, "1000 K": -333}, "vibrational_entropy_J_per_K_mol_atoms": {"50 K": 3.7, "100 K": 9.9, "200 K": 20.8, "298 K": 28.9, "600 K": 45.0, "1000 K": 57.4}, "isochoric_heat_capacity_J_per_K_mol_atoms": {"50 K": 5.9, "100 K": 12.3, "200 K": 18.9, "298 K": 21.6, "600 K": 24.0, "1000 K": 24.6}, "isochoric_specific_heat_at_298_K_J_per_g_K": 0.523, "mean_on_site_force_constant_N_per_m": {"Sr": 117, "Pd": 522, "F": 110}, "rms_displacement_along_one_axis_at_298_K_Å": null, "rms_displacement_along_one_axis_at_0_K_Å": null, "rms_displacement_by_axis_at_298_K_Å": null}, "structure": {"cell": {"a": 9.561, "b": 6.575, "c": 8.405, "beta": 116.18}, "sites": [["Sr", "4e", 0, 0.4534, 0.25], ["Pd", "4a", 0, 0, 0], ["F", "4e", 0, 0.0707, 0.25], ["F", "8f", 0.0079, 0.2987, 0.9771], ["F", "8f", 0.2248, 0.0136, 0.6141]], "relaxed_in": "r²SCAN", "starting_structure": "a calculated one from the Alexandria database"}, "ground_state": {"method": "r²SCAN", "program": "dft", "energy_above_hull_meV_per_atom": 27, "magnetic_order": "antiferromagnetic"}, "notes_on_the_results": {"notes": ["The mode of 11 cm⁻¹ at Γ is within the calculation's noise of zero, and so might be imaginary.", "The zone's boundary is listed only where a wave doubles the cell. The softest mode there has 100% of its kinetic energy on F. F moves furthest.", "A mode at Γ or on the zone's boundary is too soft, beside the calculation's noise, to be sure of its frequency or that it's real, so the displacements are unsettled and may be far off, and the sums at 50 to 200 K are less sure than the rest.", "The forces are those of its calculated antiferromagnetic order at 0 K.", "The remaining notes are on the crystal's structure and ground state.", "Without a U, the gap in r²SCAN of a compound with moments on an open d shell can be several times too narrow."]}, "run_times": {"this_property": ["r²SCAN single point, 108 runs (spin-polarised): from 12 s (14 atoms, 96 k-points) to 50 s (28 atoms, 48 k-points) on 16 vCPUs (AMD EPYC), summing to 59 min.", "PBEsol+U single point, 4 runs (14 atoms, spin-polarised): from 11 s (30 k-points, light settings) to 18 s (48 k-points) on 4 vCPUs (AMD EPYC), summing to 58 s.", "PBEsol+U single point (14 atoms, 189 k-points, spin-polarised): 20 s on 16 vCPUs (AMD EPYC).", "PBEsol+U search for the lowest filling of the orbitals, 2 runs (14 atoms, 15 k-points, spin-polarised, light settings): 7 to 9 s each on 4 vCPUs (AMD EPYC).", "PBEsol+U relaxation (14 atoms, 48 k-points, spin-polarised, 6 steps): 13 s on 16 vCPUs (AMD EPYC).", "PBEsol+U single point with band energies, 4 runs (14 atoms, 189 k-points, spin-polarised): from 18 s (bands at 30 k-points) to 33 s (bands at 182 k-points) on 16 vCPUs (AMD EPYC), summing to 90 s.", "PBEsol+U DFPT permittivity and Born charges with their ground state (14 atoms, 64 k-points, 432-point k-mesh for the density and further k-points of its own for the field's response, spin-polarised): 2.6 min on 32 vCPUs (AMD EPYC).", "phonopy, phonon spectrum and thermal properties from given force constants (14 atoms): 6 s on 4 vCPUs (AMD EPYC).", "phonopy, phonon density of states from given force constants (14 atoms): 3 s on 4 vCPUs (AMD EPYC).", "phonopy, phonon dispersion from given force constants (14 atoms): 2 s on 4 vCPUs (AMD EPYC).", "Together these used 18 vCPU-hours."]}}